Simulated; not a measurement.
{"formula": "YVO2(SeO3)2", "space_group": "Aem2", "property": "spontaneous polarisation and its reversal", "method": {"name": "r²SCAN, with a search for a non-polar structure from which the Berry phase could be followed, at 0 K", "program": "The DFT code, with our own scripts for that search", "known_error": "In our tests on eight crystals a second program repeated the reference's energy within about 4 meV per atom, but those references all had sound paths to their crystals, and lay less than 200 meV per atom above them."}, "notes": ["The reference was relaxed with its symmetry held, and is given with its own axes, origin and order of sites.", "The remaining notes are on the crystal's structure and ground state.", "The gap in r²SCAN is typically 20 to 30% too narrow, by our tests."], "caution": "Some of these results are doubtful; see the notes after them.", "structure": {"cell": {"a": 10.58, "b": 7.255, "c": 8.055}, "sites": [["Y", "4a", 0, 0, 0], ["V", "4b", 0.5, 0, 0.0095], ["Se", "4c", 0.2021, 0.25, 0.311], ["Se", "4c", 0.2738, 0.25, 0.8523], ["O", "4b", 0.5, 0, 0.2079], ["O", "4c", 0.1229, 0.25, 0.9269], ["O", "4c", 0.1375, 0.25, 0.5093], ["O", "4c", 0.4664, 0.25, 0.4711], ["O", "8d", 0.1122, 0.0697, 0.2433], ["O", "8d", 0.3242, 0.0626, 0.9665]], "relaxed_in": "r²SCAN", "starting_structure": "a measured one from the Crystallography Open Database"}, "values": {"spontaneous_polarisation_μC_per_cm2": null, "switching_barrier_upper_bound_meV_per_atom": null, "polar_well_depth_upper_bound_meV_per_atom": null, "ideal_switching_field_upper_bound_MV_per_cm": null, "reference_energy_above_the_crystal_meV_per_atom": 393, "reference_structure": {"space_group": "P4/nbm", "origin_choice": 2, "cell": {"a": 5.223, "c": 10.152}, "sites": [["Y", "2a", 0.25, 0.25, 0], ["V", "2b", 0.25, 0.25, 0.5], ["Se", "4h", 0.75, 0.25, 0.2388], ["O", "4f", 0, 0, 0.5], ["O", "4g", 0.25, 0.25, 0.3135], ["O", "8m", 0.0839, 0.9161, 0.122]]}}, "ground_state": {"method": "r²SCAN", "program": "dft", "energy_above_hull_meV_per_atom": 14, "magnetic_order": "none"}, "notes_on_the_results": {"notes": ["No polarisation or barrier is given. The reference is a non-polar structure halfway to the reversed crystal, but it has no gap, or one under 0.15 eV, in r²SCAN (whose gaps are usually too narrow). Each atom is taken straight to a nearby place of its kind in the reversed copy, so routes on which a group turns far, and most on which layers slide, aren't tried.", "Another reference, in space group Cmme, lies 538 meV per atom above the crystal. It gives no polarisation, since it has no gap, or one under 0.15 eV, in r²SCAN (whose gaps are usually too narrow).", "The reference lies so high that it says little of how firmly the crystal is polar, and no depth is given for the polar well.", "The search went on to far references, which take a large shear, or a shift of over 1.2 Å for some atom or 0.56 Å as a root mean square, but any that DFT was given couldn't be relaxed, or changed too far as it relaxed."]}, "run_times": {"this_property": ["r²SCAN relaxation, 7 runs (24 atoms): from 15 s (48 k-points, 11 steps) to 34 s (150 k-points, 6 steps) on 16 vCPUs (AMD EPYC), summing to 2.7 min.", "r²SCAN single point (24 atoms, 144 k-points): 31 s on 4 vCPUs (AMD EPYC).", "r²SCAN single point, 2 runs (24 atoms, 392 k-points): 25 to 33 s each on 16 vCPUs (AMD EPYC).", "r²SCAN relaxation, unconverged (24 atoms, 40 k-points, 30 steps): 61 s on 16 vCPUs (AMD EPYC).", "Together these used 77 vCPU-minutes."]}}